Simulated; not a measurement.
{"material": "amorphous SiO₂/largely crystalline HfO₂ with an oxide layer of 75% La and 25% Dy", "family": "dipole layers between amorphous silica and largely crystalline hafnia", "design": {"dopant": "La", "codopant": "Dy", "share": 25}, "added_cations_1e14_per_cm2": {"Dy": 1.81, "La": 5.44}, "method": "Learned potentials made this structure. NEP89 quenched the two films, and PET-MAD relaxed them, and then, with every mass set to 25 u, melted the middle of the stack at 5000 K, held it at 3200 K for 4.5 ps, cooled it to 1400 K in 9 ps and then to 100 K, and relaxed it. r²SCAN in our DFT code at 500 eV (PAW, Γ point, dipole correction) then relaxed it for up to 12 steps, towards 0.12 eV/Å. Atoms tagged 0 stayed where the potentials put them, and those tagged 2 moved as one body. The undoped stacks' and crystalline oxides' values were calculated beforehand in our DFT code, with the same PAW files. A threshold shift is the vacuum step of a blank, which is the same stack with a layer of HfO₂, less this stack's. The learned potential is poor for open 4f shells, so it melted Y in place of Dy, and only the DFT relaxation tells the two apart. There Dy is trivalent, with its 4f electrons held in the core, so their levels are left out of the gap.", "check_against_measurements": "This method missed its check: for six elements, differences between mean shifts were 0.32 V off, where 0.25 was allowed and predicting no change gives 0.44. That supports a large change's direction, and not its size. The other quantities are unchecked. Measured with Dy alone, in other stacks: about −0.25 V from a 1 nm cap, of which an unknown share reached the interface (Van Elshocht et al., Journal of Vacuum Science and Technology B 27, 209, 2009).", "limits": "There is no silicon channel, gate metal or fixed charge, and the layer was put at the interface by hand. The potentials have no explicit long-range electrostatics. PET-MAD's energies favour large dipoles more than r²SCAN's do, so it probably exaggerates differences between layers. The slab's free faces can set its gap. The melt's height is fixed by an assumed volume for each oxide, which the added thickness mostly repeats.", "note": "This is one small glass. Its step scatters from glass to glass by 0.6 to 1.2 V, depending on the layer, so only the mean of many is a prediction. A state's shares are as our DFT code divides it among the atoms, and another division would give other shares.", "caution": "Some of these results are doubtful; see the notes after them.", "zero_of_the_shifts": "The blank only adds HfO₂ to HfO₂, which should shift nothing, yet its vacuum step lies 0.26 ± 0.05 V from that of the stack with no layer, for an unknown cause. So the zero of these shifts is unsure by about that much, and those from the blank were mostly more negative than the measured ones.", "threshold_shift_of_all_cells_V": {"mean": -0.62, "standard_error": 0.06, "cells": 127, "mean_from_the_stack_with_no_layer": -0.359}, "r2SCAN": {"vacuum_step_hafnia_less_silica_eV": -0.109, "slab_gap_eV": 3.935, "highest_filled_state_shares": {"O": 0.94, "Si": 0.0, "Hf": 0.05, "Dy": 0.0, "La": 0.01}, "lowest_empty_state_shares": {"O": 0.48, "Si": 0.05, "Hf": 0.02, "Dy": 0.05, "La": 0.4}, "threshold_shift_V": -1.256, "largest_force_left_eV_per_angstrom": 0.17, "dopants": {"Dy": {"effective_coordination_number": 4.96, "oxygen_bond_angstrom": 2.249, "share_of_its_oxygens_on_Si": 0.36, "share_of_its_oxygens_on_Hf": 0.55}, "La": {"effective_coordination_number": 5.24, "oxygen_bond_angstrom": 2.416, "share_of_its_oxygens_on_Si": 0.44, "share_of_its_oxygens_on_Hf": 0.72}}, "Si_O_Si_bridges": 40, "oxygens_on_one_Si": 16, "O_O_bonds": 0}, "structure_from_the_learned_potentials": {"cell_angstrom": [10.5, 10.5, 30.0], "elements": "O O O O O Si Si O Si Si Si Si O O O O O O Si O O O Si O Si Si O Si Si O O O O O O Si O O O O Si O O O O Si Si Si O O O Si Si Si O O O O O O O Si O O O Si O O Si Si O O Hf O O O Hf Hf O O O O Hf O O Hf O O Hf O Hf O O O Hf O O O O O Hf Hf O O O O O O O Hf O O O O O O O Hf Hf Hf Hf O O O O O Hf O O Hf Hf O O Hf Hf O O Hf Hf O Hf Hf O O O O O O Dy Dy La O O La La O O La O La O O La O", "tags": "00011101110100101100001110110011101000110001010010101100001001111000111112211211212111211122221112222112222221121112112221112222221211211211122111111111111111111111", "positions_angstrom": [[0.65, 7.372, 8.865], [7.923, 1.244, 9.094], [8.606, 9.774, 6.081], [0.154, 3.602, 12.62], [9.929, 10.118, 16.691], [7.643, 7.031, 10.229], [7.054, 9.508, 6.523], [6.408, 7.95, 10.738], [8.172, 2.818, 9.434], [6.777, 4.456, 11.508], [3.577, 5.791, 7.456], [5.844, 8.236, 12.234], [9.646, 9.429, 8.388], [1.666, 3.479, 5.529], [9.012, 7.869, 10.401], [0.365, 2.667, 7.627], [9.827, 4.907, 17.38], [0.459, 5.251, 10.379], [6.63, 6.561, 7.259], [2.725, 1.775, 7.15], [2.504, 6.864, 6.856], [7.392, 6.573, 8.703], [1.647, 0.118, 10.614], [1.107, 1.06, 11.803], [6.986, 3.39, 14.441], [6.426, 0.661, 8.831], [5.55, 0.554, 10.133], [0.241, 3.736, 11.03], [10.016, 9.482, 6.82], [9.395, 3.806, 5.756], [9.541, 2.914, 10.31], [7.756, 5.695, 11.139], [4.626, 1.665, 12.392], [0.58, 0.2, 6.637], [5.485, 9.83, 12.39], [1.262, 1.297, 7.64], [8.175, 3.65, 8.069], [7.003, 2.709, 5.83], [6.922, 3.365, 10.318], [3.208, 10.295, 10.977], [0.353, 3.848, 6.48], [1.536, 0.612, 9.068], [5.041, 6.431, 7.547], [2.78, 9.125, 16.897], [3.737, 4.37, 6.71], [4.142, 5.87, 12.438], [5.783, 1.675, 6.139], [3.136, 2.977, 6.145], [7.214, 3.751, 12.862], [4.432, 2.27, 5.412], [10.405, 1.765, 14.808], [7.929, 3.869, 6.482], [2.095, 5.033, 10.227], [10.22, 9.03, 15.473], [6.676, 9.743, 8.096], [6.801, 7.912, 6.354], [5.627, 1.62, 7.773], [6.175, 0.134, 5.697], [6.888, 7.78, 13.33], [0.434, 5.36, 7.097], [0.163, 8.031, 6.404], [10.241, 8.498, 9.58], [0.651, 9.306, 10.661], [5.408, 3.22, 14.836], [4.397, 7.482, 12.358], [0.928, 6.899, 7.31], [2.892, 5.455, 8.887], [7.207, 5.324, 6.372], [4.657, 0.39, 11.438], [10.153, 3.635, 18.392], [1.866, 3.395, 10.552], [2.784, 5.611, 11.576], [3.209, 2.531, 19.148], [1.508, 0.091, 22.575], [10.252, 8.196, 24.586], [1.436, 6.725, 18.862], [7.458, 5.246, 17.096], [3.255, 1.508, 23.059], [10.261, 9.313, 19.736], [10.294, 1.168, 20.975], [6.757, 0.138, 24.53], [3.112, 1.304, 20.916], [10.253, 6.756, 23.062], [5.044, 1.665, 18.931], [5.068, 9.027, 14.971], [8.282, 5.323, 20.469], [5.004, 7.871, 22.772], [2.857, 9.172, 19.761], [1.436, 0.043, 20.371], [6.445, 4.306, 19.843], [5.005, 9.344, 24.16], [8.516, 5.342, 22.576], [3.254, 0.138, 24.532], [8.501, 7.868, 22.774], [8.48, 1.213, 16.65], [6.744, 6.528, 21.041], [7.012, 10.413, 16.083], [6.751, 8.197, 24.588], [5.004, 2.622, 22.768], [6.756, 5.387, 24.531], [5.005, 4.093, 24.159], [1.615, 5.434, 20.412], [8.192, 6.308, 18.767], [10.257, 5.387, 24.536], [3.255, 5.389, 24.533], [3.255, 8.198, 24.586], [8.516, 0.091, 22.576], [1.507, 5.341, 22.576], [10.257, 0.136, 24.533], [3.073, 7.738, 18.288], [3.471, 4.328, 20.026], [8.505, 2.619, 22.773], [5.259, 5.006, 11.637], [7.172, 9.178, 20.266], [5.553, 5.024, 17.023], [1.504, 7.869, 22.775], [8.156, 0.848, 18.613], [7.029, 8.55, 15.206], [3.253, 6.758, 23.061], [6.752, 6.758, 23.062], [1.505, 9.344, 24.161], [3.943, 5.545, 13.983], [6.982, 1.37, 20.91], [3.195, 6.611, 20.996], [5.009, 0.095, 22.575], [10.257, 2.947, 24.583], [8.505, 9.342, 24.161], [6.753, 2.948, 24.585], [1.508, 2.619, 22.772], [1.507, 4.093, 24.16], [8.624, 10.446, 20.409], [3.257, 2.947, 24.585], [0.026, 7.61, 16.155], [4.99, 5.754, 20.353], [6.754, 1.509, 23.06], [8.938, 3.575, 19.515], [10.217, 2.423, 17.297], [8.508, 4.093, 24.16], [6.87, 2.443, 19.178], [3.277, 3.078, 17.217], [3.904, 4.55, 15.98], [10.256, 1.506, 23.059], [5.006, 5.344, 22.574], [4.845, 7.2, 18.994], [7.895, 4.518, 15.187], [3.234, 1.082, 14.701], [7.653, 1.887, 14.579], [2.093, 3.876, 14.976], [5.319, 0.796, 14.614], [9.949, 7.549, 18.338], [10.39, 4.142, 15.149], [10.186, 6.154, 20.795], [1.81, 1.109, 18.717], [2.584, 2.659, 13.104], [1.679, 0.908, 16.406], [7.465, 2.934, 17.268], [3.183, 6.383, 16.57], [5.124, 9.976, 20.287], [8.91, 9.201, 14.48], [9.726, 0.657, 13.157], [0.942, 9.585, 14.543], [7.556, 7.105, 16.35], [2.996, 8.042, 14.914], [1.05, 3.821, 19.234]]}, "structure_after_r2SCAN": {"cell_angstrom": [10.5, 10.5, 30.0], "elements": "O O O O O Si Si O Si Si Si Si O O O O O O Si O O O Si O Si Si O Si Si O O O O O O Si O O O O Si O O O O Si Si Si O O O Si Si Si O O O O O O O Si O O O Si O O Si Si O O Hf O O O Hf Hf O O O O Hf O O Hf O O Hf O Hf O O O Hf O O O O O Hf Hf O O O O O O O Hf O O O O O O O Hf Hf Hf Hf O O O O O Hf O O Hf Hf O O Hf Hf O O Hf Hf O Hf Hf O O O O O O Dy Dy La O O La La O O La O La O O La O", "tags": "00011101110100101100001110110011101000110001010010101100001001111000111112211211212111211122221112222112222221121112112221112222221211211211122111111111111111111111", "positions_angstrom": [[0.65, 7.372, 8.865], [7.923, 1.244, 9.094], [8.606, 9.774, 6.081], [0.12, 3.67, 12.581], [9.835, 10.35, 16.296], [7.632, 6.987, 10.243], [7.054, 9.508, 6.523], [6.357, 7.864, 10.723], [8.173, 2.819, 9.429], [6.851, 4.402, 11.539], [3.577, 5.791, 7.456], [5.762, 8.154, 12.206], [9.646, 9.429, 8.388], [1.666, 3.479, 5.529], [8.978, 7.864, 10.395], [0.365, 2.667, 7.627], [9.673, 4.855, 17.412], [0.523, 5.288, 10.392], [6.63, 6.561, 7.259], [2.725, 1.775, 7.15], [2.504, 6.864, 6.856], [7.392, 6.573, 8.703], [1.608, 0.078, 10.596], [1.057, 1.02, 11.77], [7.136, 3.346, 14.447], [6.426, 0.661, 8.831], [5.536, 0.537, 10.119], [0.228, 3.767, 11.003], [10.016, 9.482, 6.82], [9.395, 3.806, 5.756], [9.553, 2.961, 10.246], [7.814, 5.647, 11.135], [4.482, 1.583, 12.344], [0.58, 0.2, 6.637], [5.407, 9.755, 12.326], [1.262, 1.297, 7.64], [8.175, 3.65, 8.069], [7.003, 2.709, 5.83], [6.92, 3.338, 10.317], [3.166, 10.19, 10.899], [0.353, 3.848, 6.48], [1.536, 0.612, 9.068], [5.041, 6.431, 7.547], [2.758, 9.034, 16.926], [3.737, 4.37, 6.71], [4.195, 5.757, 12.498], [5.783, 1.675, 6.139], [3.136, 2.977, 6.145], [7.34, 3.63, 12.844], [4.432, 2.27, 5.412], [11.026, 1.817, 14.526], [7.929, 3.869, 6.482], [2.138, 4.973, 10.238], [10.13, 8.928, 15.504], [6.676, 9.743, 8.096], [6.801, 7.912, 6.354], [5.627, 1.62, 7.773], [6.175, 0.134, 5.697], [6.803, 7.682, 13.294], [0.434, 5.36, 7.097], [0.163, 8.031, 6.404], [10.217, 8.477, 9.578], [0.629, 9.266, 10.656], [5.621, 2.936, 14.801], [4.326, 7.384, 12.351], [0.928, 6.899, 7.31], [2.892, 5.455, 8.887], [7.207, 5.324, 6.372], [4.581, 0.327, 11.378], [9.983, 3.554, 18.373], [1.824, 3.346, 10.497], [2.862, 5.409, 11.626], [3.031, 2.404, 19.17], [1.314, -0.076, 22.594], [10.058, 8.029, 24.605], [1.322, 6.545, 18.905], [7.28, 5.213, 17.096], [3.061, 1.34, 23.078], [10.081, 9.194, 19.758], [10.097, 1.032, 20.995], [6.562, -0.03, 24.549], [2.926, 1.18, 20.934], [10.059, 6.589, 23.081], [4.851, 1.517, 18.918], [5.001, 8.962, 14.902], [8.066, 5.121, 20.511], [4.809, 7.703, 22.791], [2.65, 9.049, 19.793], [1.251, -0.07, 20.396], [6.241, 4.101, 19.984], [4.81, 9.176, 24.18], [8.321, 5.175, 22.595], [3.06, -0.029, 24.551], [8.307, 7.701, 22.793], [8.309, 1.2, 16.722], [6.553, 6.37, 21.064], [6.99, 10.471, 15.777], [6.556, 8.029, 24.607], [4.81, 2.454, 22.788], [6.562, 5.219, 24.55], [4.81, 3.926, 24.178], [1.456, 5.266, 20.443], [7.946, 6.128, 18.826], [10.063, 5.22, 24.555], [3.06, 5.221, 24.552], [3.061, 8.031, 24.605], [8.321, -0.077, 22.595], [1.312, 5.173, 22.596], [10.062, -0.031, 24.552], [2.91, 7.634, 18.334], [3.285, 4.176, 20.077], [8.311, 2.452, 22.792], [5.355, 4.97, 11.699], [7.013, 9.021, 20.255], [5.392, 4.876, 17.12], [1.31, 7.702, 22.794], [7.959, 0.704, 18.618], [6.955, 8.486, 15.148], [3.059, 6.591, 23.08], [6.558, 6.59, 23.081], [1.311, 9.176, 24.18], [4.09, 5.439, 14.053], [6.786, 1.212, 20.913], [3.014, 6.461, 21.025], [4.815, -0.073, 22.594], [10.062, 2.779, 24.602], [8.311, 9.175, 24.18], [6.559, 2.78, 24.604], [1.313, 2.452, 22.791], [1.313, 3.925, 24.18], [8.431, 10.315, 20.432], [3.063, 2.78, 24.604], [-0.174, 7.713, 16.502], [4.804, 5.61, 20.388], [6.56, 1.342, 23.079], [8.769, 3.434, 19.494], [10.064, 2.375, 17.221], [8.314, 3.925, 24.179], [6.656, 2.313, 19.195], [3.083, 2.994, 17.234], [3.742, 4.512, 16.044], [10.062, 1.338, 23.078], [4.812, 5.176, 22.594], [4.662, 7.106, 19.06], [7.795, 4.637, 15.18], [3.207, 1.042, 14.754], [8.247, 2.14, 14.698], [2.01, 4.069, 14.937], [5.201, 0.709, 14.435], [9.793, 7.295, 18.594], [10.277, 4.021, 15.141], [9.985, 6.009, 20.762], [1.618, 1.004, 18.746], [2.413, 2.624, 13.164], [1.674, 0.788, 16.432], [7.282, 2.881, 17.303], [3.058, 6.295, 16.622], [4.954, 9.811, 20.303], [8.888, 8.896, 14.446], [9.832, 0.541, 13.351], [0.927, 9.309, 14.579], [7.227, 7.103, 16.421], [2.977, 7.958, 14.938], [0.872, 3.692, 19.232]]}, "notes_on_the_results": {"known_limit": "Where our DFT code holds a lanthanide's 4f shell in the core, it uses pslibrary's PAW files with an added f projector. That projector was set by agreement with VASP, so a repeat in VASP isn't wholly independent. "}, "run_times": ["melt and quench of 2 cells with the learned potential PET-MAD, 64 runs (164 atoms): 2,838 to 6,521 s each on 4 vCPUs (AMD EPYC, Intel Xeon).", "r²SCAN relaxation in our DFT code, 127 runs (164 atoms): 148 to 838 s each on 16 vCPUs (AMD EPYC, Intel Xeon).", "HSE06 single point in our DFT code, 4 runs (164 atoms): 502 to 893 s each on 16 vCPUs (AMD EPYC, Intel Xeon)."]}